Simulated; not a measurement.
{"material": "amorphous Hf₀.₅Ti₀.₅O₁.₄₅N₀.₃₆ on GaN", "family": "amorphous insulators on GaN and silicon carbide", "design": {"channel": "GaN", "host": "Hf", "guest": "Ti", "share": 0.5, "nitrogen": 0.2}, "what": "one cell of amorphous Hf₀.₅Ti₀.₅O₁.₄₅N₀.₃₆", "formula": "Hf19Ti19N14O55", "method": "Quenched from the melt with the learned potential PET-MAD, which also gave the vibrations, and relaxed with its cell in r²SCAN (our DFT code). The gap with vibrations is from one snapshot, so its difference from the gap at rest is noisy. A gap is at Γ. It passes over one filled level for every 20 anions, and up to as many empty ones that are spread over fewer than ten atoms. The optical permittivity is from r²SCAN in VASP.", "check_against_measurements": {"summary": "Barriers for holes were compared with 18 photoemission values from three groups, mostly of simple oxides on GaN. A change of insulator within one group's values was 0.63 eV off, against 1.03 eV for predicting no change, but among the metal oxides alone it was hardly better than predicting no change. Barriers for electrons failed the same check (1.6 eV off, no better than no change), and oxynitrides, the interface's own dipole and the other properties are unchecked.", "properties": {"barrier for holes": {"bar": "missed, with an error in a change of 0.63 eV, where 0.5 was allowed and predicting no change gives 1.03", "least_change_taken_as_resolved": "0.65 eV"}}, "failed": {"barrier for electrons": "an error in a change of 1.63 eV, against a bar of 0.50 and 1.60 for predicting no change"}}, "known_limit": "Against 12 measured cases on GaN and SiC, ten of this method's conduction edges were within about 0.8 eV, as often high as low. MgO's was about 3 eV too low, and that of an oxide of Al and Ti 1.5 eV too high. So a change in the barrier for electrons between insulators was no better than predicting none.", "caveats": ["By our own rule, a cell is partly crystallised if its cations' strongest Bragg peak is over half a perfect crystal's. Glassy ones have 0.15 to 0.4 of it, and some lie between.", "The hybrid's gaps of these glasses can miss those of real films by about 2 eV either way. Silica's is 9.9 eV against a measured 8.9 (Afanas'ev and Stesmans, 2000), and MgO's barriers on GaN are 2.3 eV for holes and 0.1 for electrons, against a measured 1.2 and 2.8 (Supardan and colleagues, 2019)."], "quench_ps": 14.1, "partly_crystallised": false, "density_g_cm3": 6.682, "optical_permittivity_zz": 5.329, "gap_ev": {"r2scan": 2.865, "hse06": 3.86, "dielectric_dependent_pbe0": 4.08, "dielectric_dependent_pbe0_with_vibrations": 3.761}, "cations": {"Hf": {"anions_around": 6.684, "median_bond_angstrom": 2.13}, "Ti": {"anions_around": 5.632, "median_bond_angstrom": 1.958}}, "largest_force_left_ev_angstrom": 0.047, "structure_from_learned_potential": {"lattice_angstrom": [[11.003, 0.0, 0.0], [0.0, 11.003, 0.0], [0.0, 0.0, 11.003]], "sites_fractional": [["Ti", 0.1641, 0.7673, 0.5839], ["Ti", 0.2547, 0.5057, 0.9909], ["Hf", 0.0983, 0.2648, 0.3919], ["O", 0.3974, 0.9195, 0.3354], ["O", 0.9244, 0.2763, 0.1461], ["Ti", 0.7239, 0.624, 0.1109], ["O", 0.8992, 0.579, 0.2517], ["Hf", 0.0155, 0.557, 0.4062], ["N", 0.2181, 0.3175, 0.5354], ["O", 0.3121, 0.4564, 0.1422], ["O", 0.7211, 0.9325, 0.7101], ["Ti", 0.7341, 0.9177, 0.1061], ["O", 0.7611, 0.3876, 0.5778], ["Ti", 0.6729, 0.8772, 0.4245], ["N", 0.304, 0.0343, 0.9076], ["O", 0.3547, 0.2713, 0.793], ["O", 0.7707, 0.9158, 0.9502], ["O", 0.4365, 0.1474, 0.5954], ["O", 0.0498, 0.4259, 0.6914], ["Hf", 0.3945, 0.2817, 0.1831], ["O", 0.8888, 0.6228, 0.0084], ["Hf", 0.7105, 0.5734, 0.5926], ["N", 0.4679, 0.165, 0.3268], ["N", 0.829, 0.5119, 0.7718], ["O", 0.578, 0.7496, 0.3641], ["Ti", 0.856, 0.875, 0.6092], ["Ti", 0.9725, 0.1257, 0.148], ["Ti", 0.348, 0.1994, 0.4696], ["O", 0.1521, 0.6102, 0.0741], ["Hf", 0.0904, 0.0622, 0.6346], ["Hf", 0.4899, 0.01, 0.2025], ["O", 0.5513, 0.9204, 0.5288], ["O", 0.5309, 0.6213, 0.5461], ["N", 0.3541, 0.61, 0.3698], ["O", 0.1629, 0.4546, 0.3399], ["O", 0.654, 0.6932, 0.7408], ["Hf", 0.7266, 0.2512, 0.0996], ["O", 0.6543, 0.9624, 0.273], ["O", 0.0133, 0.8267, 0.5446], ["Ti", 0.8143, 0.4323, 0.2888], ["Hf", 0.2137, 0.9107, 0.0424], ["O", 0.7385, 0.2717, 0.3107], ["O", 0.5127, 0.9981, 0.7981], ["O", 0.3929, 0.5766, 0.9289], ["Hf", 0.9991, 0.7167, 0.1307], ["Hf", 0.6309, 0.8549, 0.8489], ["O", 0.2118, 0.0806, 0.4742], ["Hf", 0.1887, 0.1906, 0.9232], ["O", 0.1514, 0.5964, 0.5308], ["N", 0.1293, 0.1926, 0.7507], ["Hf", 0.7317, 0.3381, 0.7638], ["O", 0.5244, 0.392, 0.2531], ["O", 0.7046, 0.5145, 0.3939], ["O", 0.9032, 0.5867, 0.5499], ["O", 0.06, 0.1063, 0.2879], ["Ti", 0.1951, 0.3486, 0.7128], ["Ti", 0.3322, 0.9005, 0.7943], ["O", 0.1015, 0.6731, 0.2881], ["O", 0.1741, 0.3906, 0.9038], ["O", 0.3449, 0.786, 0.0985], ["N", 0.3361, 0.4783, 0.6732], ["O", 0.2308, 0.8091, 0.8882], ["O", 0.1076, 0.684, 0.7413], ["Ti", 0.9807, 0.5709, 0.6963], ["O", 0.3346, 0.252, 0.0161], ["Ti", 0.8004, 0.6474, 0.8651], ["Hf", 0.4641, 0.6173, 0.7352], ["N", 0.6616, 0.6889, 0.9696], ["O", 0.7618, 0.2825, 0.9327], ["O", 0.785, 0.1796, 0.6758], ["O", 0.7356, 0.4426, 0.1324], ["O", 0.5774, 0.221, 0.7693], ["Ti", 0.4622, 0.3418, 0.6722], ["O", 0.8118, 0.0733, 0.1286], ["Hf", 0.8233, 0.2378, 0.5005], ["Hf", 0.4204, 0.7829, 0.4652], ["O", 0.3561, 0.7506, 0.6391], ["Hf", 0.5342, 0.5637, 0.3353], ["N", 0.9421, 0.377, 0.3951], ["Hf", 0.6191, 0.0751, 0.6469], ["O", 0.8987, 0.747, 0.7693], ["N", 0.4508, 0.3659, 0.4853], ["N", 0.5798, 0.4568, 0.7231], ["O", 0.5621, 0.8963, 0.0591], ["Ti", 0.2997, 0.4753, 0.5058], ["O", 0.991, 0.1659, 0.5148], ["O", 0.301, 0.0298, 0.1647], ["Ti", 0.5723, 0.2798, 0.384], ["O", 0.2571, 0.2476, 0.2975], ["O", 0.8148, 0.7837, 0.168], ["O", 0.8032, 0.9806, 0.494], ["N", 0.5569, 0.6289, 0.1626], ["Ti", 0.2362, 0.5757, 0.2496], ["O", 0.7583, 0.7588, 0.5268], ["N", 0.1913, 0.9116, 0.6931], ["Hf", 0.46, 0.1532, 0.9054], ["O", 0.9669, 0.9647, 0.7303], ["O", 0.1079, 0.8793, 0.1964], ["Hf", 0.2129, 0.9696, 0.3209], ["O", 0.2333, 0.8266, 0.4424], ["O", 0.0355, 0.8345, 0.9834], ["N", 0.5485, 0.1671, 0.0806], ["Ti", 0.0578, 0.833, 0.8123], ["O", 0.4594, 0.7773, 0.8513], ["O", 0.6492, 0.1721, 0.4934], ["Ti", 0.4794, 0.7103, 0.0351], ["O", 0.081, 0.0877, 0.0253]]}, "structure_after_r2scan": {"lattice_angstrom": [[11.161, -0.022, -0.263], [-0.022, 10.61, -0.102], [-0.263, -0.102, 11.292]], "sites_fractional": [["Ti", 0.1527, 0.7773, 0.5697], ["Ti", 0.2657, 0.4885, 0.0116], ["Hf", 0.0919, 0.2572, 0.4025], ["O", 0.3909, 0.9184, 0.3216], ["O", 0.9097, 0.2965, 0.1689], ["Ti", 0.738, 0.6003, 0.1229], ["O", 0.8581, 0.5689, 0.2772], ["Hf", 0.9987, 0.5599, 0.4115], ["N", 0.2164, 0.3193, 0.5381], ["O", 0.2773, 0.4262, 0.1659], ["O", 0.7201, 0.9332, 0.7139], ["Ti", 0.7522, 0.9095, 0.1009], ["O", 0.7878, 0.3911, 0.599], ["Ti", 0.6656, 0.8825, 0.418], ["N", 0.3068, 0.0393, 0.9041], ["O", 0.3578, 0.2814, 0.7891], ["O", 0.7881, 0.8719, 0.9484], ["O", 0.4291, 0.1459, 0.599], ["O", 0.0586, 0.4369, 0.6814], ["Hf", 0.3773, 0.2552, 0.1864], ["O", 0.8996, 0.6174, 0.0254], ["Hf", 0.7086, 0.5678, 0.5824], ["N", 0.4684, 0.1558, 0.332], ["N", 0.8423, 0.5063, 0.7969], ["O", 0.5652, 0.7553, 0.3629], ["Ti", 0.8481, 0.8922, 0.6115], ["Ti", 0.971, 0.145, 0.1426], ["Ti", 0.3483, 0.2013, 0.4681], ["O", 0.1749, 0.6182, 0.086], ["Hf", 0.0936, 0.0648, 0.6317], ["Hf", 0.4902, 0.9787, 0.1787], ["O", 0.5484, 0.9323, 0.5182], ["O", 0.528, 0.6305, 0.5362], ["N", 0.3464, 0.6089, 0.3617], ["O", 0.1424, 0.4444, 0.3479], ["O", 0.6625, 0.6934, 0.7373], ["Hf", 0.7058, 0.2374, 0.0971], ["O", 0.6584, 0.9512, 0.2595], ["O", 0.0051, 0.8401, 0.5363], ["Ti", 0.8187, 0.3999, 0.2899], ["Hf", 0.2369, 0.9119, 0.0344], ["O", 0.7268, 0.2496, 0.3174], ["O", 0.5116, 0.9932, 0.7966], ["O", 0.4041, 0.5617, 0.9806], ["Hf", 0.0179, 0.7335, 0.1196], ["Hf", 0.634, 0.8499, 0.8472], ["O", 0.1993, 0.0846, 0.4762], ["Hf", 0.1924, 0.2035, 0.9161], ["O", 0.1517, 0.608, 0.5147], ["N", 0.1324, 0.2, 0.7472], ["Hf", 0.733, 0.3376, 0.769], ["O", 0.5023, 0.3868, 0.2494], ["O", 0.6778, 0.4854, 0.4103], ["O", 0.8984, 0.5959, 0.557], ["O", 0.0459, 0.1039, 0.2805], ["Ti", 0.2005, 0.3596, 0.7095], ["Ti", 0.3368, 0.8916, 0.7891], ["O", 0.0754, 0.6641, 0.2808], ["O", 0.1766, 0.4039, 0.8959], ["O", 0.3876, 0.8269, 0.0923], ["N", 0.3415, 0.4879, 0.6672], ["O", 0.2451, 0.8008, 0.8838], ["O", 0.1082, 0.6868, 0.724], ["Ti", 0.9704, 0.5728, 0.7049], ["O", 0.3425, 0.2766, 0.008], ["Ti", 0.8125, 0.6499, 0.8827], ["Hf", 0.4764, 0.6258, 0.7093], ["N", 0.6657, 0.6545, 0.9718], ["O", 0.738, 0.274, 0.9386], ["O", 0.7821, 0.1754, 0.6854], ["O", 0.7174, 0.4272, 0.1377], ["O", 0.5738, 0.2228, 0.7684], ["Ti", 0.4628, 0.3384, 0.6649], ["O", 0.8169, 0.0751, 0.11], ["Hf", 0.8159, 0.2323, 0.5125], ["Hf", 0.4119, 0.7926, 0.4587], ["O", 0.3691, 0.7727, 0.6348], ["Hf", 0.5284, 0.5627, 0.3325], ["N", 0.9328, 0.3721, 0.4101], ["Hf", 0.6115, 0.0757, 0.6463], ["O", 0.9101, 0.7421, 0.7794], ["N", 0.4356, 0.3655, 0.4798], ["N", 0.5881, 0.4556, 0.7005], ["O", 0.5888, 0.8862, 0.0401], ["Ti", 0.2959, 0.4767, 0.5033], ["O", 0.9831, 0.1599, 0.5167], ["O", 0.3088, 0.055, 0.1539], ["Ti", 0.5669, 0.2815, 0.3798], ["O", 0.2481, 0.2186, 0.3086], ["O", 0.8494, 0.7963, 0.1721], ["O", 0.7839, 0.0053, 0.5048], ["N", 0.5831, 0.6376, 0.1742], ["Ti", 0.2165, 0.5643, 0.2566], ["O", 0.754, 0.7696, 0.52], ["N", 0.1919, 0.9122, 0.6948], ["Hf", 0.4588, 0.1598, 0.9], ["O", 0.9689, 0.9667, 0.7249], ["O", 0.1365, 0.8822, 0.1856], ["Hf", 0.2207, 0.9908, 0.3118], ["O", 0.2303, 0.8436, 0.4409], ["O", 0.0571, 0.8429, 0.975], ["N", 0.5368, 0.1512, 0.0799], ["Ti", 0.0677, 0.8321, 0.8052], ["O", 0.4681, 0.7582, 0.8483], ["O", 0.6321, 0.2069, 0.5189], ["Ti", 0.5095, 0.6949, 0.0344], ["O", 0.0789, 0.1331, 0.0269]]}, "run_times": ["r²SCAN and HSE06 on the channel's crystal in our DFT code (4 atoms): 11 s on 16 vCPUs (Intel Xeon).", "melt, quench and vibrations of the glass with PET-MAD, 6 runs (107 atoms): 1,925 to 3,617 s each on 4 vCPUs (AMD EPYC).", "r²SCAN relaxation of the glass in our DFT code, 6 runs (107 atoms): 217 to 420 s each on 16 vCPUs (AMD EPYC).", "levels of the glass in our DFT code, once with HSE06 and twice with dielectric-dependent PBE0, 6 runs (107 atoms): 442 to 1,060 s each on 16 vCPUs (AMD EPYC, Intel Xeon).", "melt and quench of the insulator on the channel with PET-MAD, 10 runs (289 atoms): 718 to 3,308 s each on 16 vCPUs (AMD EPYC, Intel Xeon).", "r²SCAN relaxation of the stack in our DFT code, 10 runs (379 atoms): 534 to 1,065 s each on 16 vCPUs (AMD EPYC, Intel Xeon)."]}